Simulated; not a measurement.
{"formula": "Bi2Mo3O12", "space_group": "P2_1/c", "property": "point defect", "of": {"defect": "Pb on Bi's site", "site": ["Bi", "4e", 0.09, 0.1294, 0.4181]}, "method": {"name": "r²SCAN supercell at one k-point, searched from several starting structures in PBEsol, relaxed in VASP, given its energies by single points in our DFT code, corrected for its size, and set against HSE06's band edges", "program": "VASP 6.6.1 for the supercells' structures, with our DFT code for their energies, our DFT code for the band edges and the permittivity, and pydefect 0.10.1 for the correction", "known_error": "Twenty-four acceptors' levels were 0.26 eV from measured ones on average, and mostly too deep; formation energies were 0.5 eV off for Schottky and Frenkel pairs, nearly all in halides, and a like calculation of neutral oxygen vacancies was 0.8 eV off. All those tests but the oxygen vacancies' had VASP's energies for the supercells, and not our DFT code's. The cells weren't relaxed again in our DFT code, which would usually change the energies only slightly. A capture's relaxation and emission peak are more sensitive to that."}, "notes": ["Spin–orbit coupling is left out, and could move a level in the 6p shell of Pb by half an eV or more, though hardly one in its 6s shell.", "Only the nearest neighbours are listed, so longer bonds may be left out. In such a compound of Bi and Mo, HSE06's gap may be too wide as well as too narrow, and the levels' depths err with it. The edges' error also passes into the formation energies of charged states, and of those with a shallow or localised carrier.", "The remaining notes are on the crystal's structure and ground state.", "With spin–orbit coupling a gap in r²SCAN is usually too narrow, so it needn't be nearer the real one than the gap without."], "caution": "Some of these results are doubtful; see the notes after them.", "structure": {"cell": {"a": 7.709, "b": 11.463, "c": 11.951, "beta": 114.61}, "sites": [["Bi", "4e", 0.09, 0.1294, 0.4181], ["Bi", "4e", 0.2634, 0.6329, 0.7562], ["Mo", "4e", 0.0435, 0.6139, 0.4191], ["Mo", "4e", 0.2601, 0.1321, 0.8006], ["Mo", "4e", 0.4241, 0.6501, 0.1073], ["O", "4e", 0.0444, 0.2087, 0.8007], ["O", "4e", 0.0606, 0.0542, 0.2394], ["O", "4e", 0.1276, 0.2108, 0.0783], ["O", "4e", 0.1345, 0.5493, 0.5777], ["O", "4e", 0.1564, 0.0584, 0.6603], ["O", "4e", 0.2219, 0.6962, 0.1489], ["O", "4e", 0.2319, 0.7043, 0.4328], ["O", "4e", 0.2962, 0.5606, 0.9791], ["O", "4e", 0.3035, 0.0289, 0.9111], ["O", "4e", 0.3754, 0.2069, 0.4284], ["O", "4e", 0.4568, 0.0503, 0.2799], ["O", "4e", 0.4881, 0.185, 0.7973]], "relaxed_in": "r²SCAN", "starting_structure": "a calculated one from the Materials Project"}, "values": {"host_band_gap_eV": 3.68, "stable_charges": [1, -1], "further_charges_may_be_stable": true, "transition_levels": [{"charges": "+1/-1", "above_valence_band_eV": 0.93, "below_conduction_band_eV": 2.75}], "formation_energy_with_fermi_level_at_valence_band_top_eV": {"+1": 0.72, "0": 1.74, "-1": 2.59}, "formation_energy_with_fermi_level_in_mid_gap_eV": 0.75, "growth_for_these_energies": {"favours_the_defect": "most", "chemical_potentials_from_elements_at_0_K_eV": {"Pb": -2.47, "Bi": -2.17}, "in_equilibrium_with": ["O₂ gas at 1000 K and 1 bar", "solid MoO₃ from the Materials Project", "solid PbMoO₄ from the Materials Project"]}, "capture_of_a_carrier": {"charge_before": 0, "captures": "electron", "zero_phonon_line_eV": 2.83, "relaxation_energy_eV": 0.55, "mean_phonon_energy_meV": 70, "huang_rhys_factor": null, "classical_barrier_to_nonradiative_capture_eV": null, "emission_peak_if_radiative_eV": 2.28, "emission_width_at_300_K_eV": 0.5}}, "ground_state": {"method": "r²SCAN", "program": "our DFT code", "energy_above_hull_meV_per_atom": 0, "magnetic_order": "none"}, "notes_on_the_results": {"notes": ["Charges from +1 to −1 were calculated, in a supercell of 136 atoms whose images lie 12.0 Å apart. There, at one mean-value k-point, away from Γ, VASP relaxed eight defect structures with PBEsol, and then, with r²SCAN, the best at each charge that the defect held. A relaxation stops, often at its first step in the second functional, once it is predicted to gain under 4 meV more in the first or 8 meV in the second, and that gain is counted. One that runs out of steps may have up to 50 meV left. The size correction (after Kumagai and Oba) uses a static permittivity of 18 to 37 by axis. Of two sites it is on the one that is lowest at a charge of −1, by 0.09 eV in PBEsol. Its other charges were started only there, and on another site its levels may differ.", "Aligned by the mean electrostatic potential, HSE06's valence-band top lies 0.47 eV below r²SCAN's, and its conduction-band bottom 0.30 eV above r²SCAN's, whose gap is 2.91 eV with the supercell's settings. These values leave out spin–orbit coupling, which narrows the ground state's gap by 0.17 eV. Unless it is said below, a deep level stays put while those edges move, so its depth changes by that edge's shift.", "The formation energies and levels are from single points in our DFT code with r²SCAN, at the same k-point, on the structures that VASP relaxed: the perfect cell's and the defect's at charges of +1, 0 and −1, and also as the trapped hole distorts it. The elements' energies are our DFT code's too, as the chemical potentials are. The structures, the spins, the orbitals that decide which states count and the relaxation that follows a capture are VASP's. So are r²SCAN's own gap and band edges above, and the energy by which the perfect crystal traps a carrier, which therefore compares only roughly with the energies here.", "The level (+1/−1) takes more than one electron at once, but there the charge 0 lies 0.08 eV higher, so near that a negative U isn't shown.", "At a charge of −1, it has 8 O at 2.43 to 2.81 Å, where Bi had 8 O at 2.23 to 2.84 Å. At a charge of +1, it has 7 O at 2.23 to 2.61 Å, where Bi had 6 O at 2.23 to 2.61 Å.", "At a charge of 0 the defect can capture an electron from the conduction-band bottom, which frees 2.83 eV. The atoms then move, by 2.4 amu^½ Å in mass-weighted distance, and give 0.55 eV to phonons, so the emission peaks at 2.28 eV. Of that relaxation, 0.23 eV is the correction for the cell's size, mostly for the ions' polarisation beyond it. The motion and its forces are only those within the cell. By the forces that set off that motion, the phonons' mean energy is 70 meV. That makes the band 0.46 eV wide at half its height in the cold, and 0.50 eV at 300 K. The classical barrier to capture and the Huang–Rhys factor are too sensitive to the small forces that were left on the initial structure to be given. Any error in HSE06's gap passes into these energies. This capture is at the level (0/−1), 0.85 eV above the valence-band top and 2.83 eV below the conduction-band bottom. That isn't among the levels above, since the state at a charge of 0 misses being stable by 0.08 eV where it comes nearest. In that state, with one unpaired electron and 45% of the atoms' spin on one Pb and two O, it has 8 O at 2.34 to 2.81 Å, where Bi had 8 O at 2.23 to 2.84 Å. Stiff modes rule the phonons' mean energy, so a Huang–Rhys factor made from it would be a lower bound. The electron is taken from its band's edge, though by this method it first traps itself in this crystal, by 0.56 eV, which would lower the zero-phonon line by as much. In our tests in GaN, this method's emission peaks were 0.15 to 0.9 eV too low.", "O₂ is taken as no richer than at 1000 K and 1 bar, and all else is at 0 K. With the Fermi level less than 1.09 eV below the conduction-band bottom its energy is below zero, so it would form until it had pushed the Fermi level back.", "Another form of this crystal is 1 meV per atom lower, so this one may be unstable to a distortion that this supercell can't hold.", "The remaining notes are on the crystal's structure and ground state.", "The ground state's band edges weren't searched for again with spin–orbit coupling, so its gap with that may be too wide.", "Without spin–orbit coupling, a wide gap in r²SCAN of an oxide of Bi is typically within about 10% of the measured edge of absorption."]}, "run_times": {"this_property": ["Our DFT code, r²SCAN single point (68 atoms, 12 k-points): 19 s on 16 vCPUs (AMD EPYC).", "Our DFT code, r²SCAN single point, 5 runs (136 atoms, 1 k-point): from 36 s to 6.0 min (charged cell) on 4 vCPUs (Intel Xeon), summing to 16 min.", "Our DFT code, HSE06 single point with band energies (68 atoms, 6 k-points, bands at 3 k-points): 7.0 min on 32 vCPUs (AMD EPYC).", "Our DFT code, r²SCAN single point with band energies (68 atoms, 24 k-points, bands at 4 k-points): 31 s on 16 vCPUs (AMD EPYC).", "Our DFT code, r²SCAN single point with band energies (68 atoms, 24 k-points, bands at 12 k-points): 2.9 min on 4 vCPUs (Intel Xeon).", "Our DFT code, r²SCAN DFPT Γ-point phonons, permittivity and Born charges with their ground state (68 atoms, 20 k-points, further k-points of its own for the field's response): 13 min on 16 vCPUs (AMD EPYC).", "pydefect, finite-size charge corrections, 17 runs: 2 to 5 s each on 4 vCPUs, summing to 59 s.", "Its runs, timed or not, include those on the perfect crystal, and any on an element, but not those behind its hull of competing phases."]}}